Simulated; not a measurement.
{"formula": "VI2", "space_group": "P-3m1", "property": "one free layer's structure and bands, and the energy to peel it off the crystal", "method": {"name": "r²SCAN+U+rVV10 (U = 1 eV on V), with HSE06 for the gap that is marked so", "program": "dft", "known_error": "Layers with moments or a Hubbard U are all but untested against measurement, and in our tests of r²SCAN+rVV10 on others its exfoliation energies lay within the wide scatter of measurements for three crystals and 35% under the one measurement for a fourth, the gaps of 11 monolayers were on average a fifth narrower than tunnelling spectra give on a substrate (which itself narrows them), and the ionisation energies of three dichalcogenides were within 0.15 eV of the usual values on a substrate, so that with the narrow gaps their affinities came out 0.4 to 0.6 eV too large, while wide-gap BN's ionisation energy was 1.5 eV too small. Those tests were all without HSE06."}, "notes": ["The gap is called direct or indirect in the zone of the layer's magnetic cell.", "X lies along the layer's a, and Y along its b.", "Here k is in the reciprocal vectors of the layer's cell.", "The layer's gap and levels depend on the Hubbard U, and on the program: in our tests on three such layers, two programs' gaps differed by 0.03 to 0.5 eV.", "The layer's other figures leave out spin–orbit coupling.", "The free layer keeps the order of spins that it has within the crystal, and no other was tried.", "The crystal's spins or orbitals distort it. The bulk structure given here averages that out, but the layer keeps it, and its strain and contacts are counted from the distorted crystal.", "The shortest contact between the crystal's layers is I–I.", "The layer was relaxed with about 14 Å of vacuum between its images, keeping its symmetry, and wasn't tested for distortions or unstable vibrations. Its cell is converged to about 0.3% by its stress, with any steps made between relaxations in fixed cells.", "The space group and the ground state are the bulk crystal's, as are the sizes of the errors in the later notes, though their warnings about the method hold for the layer too.", "The remaining notes are on the crystal's structure and ground state.", "In our tests on five chlorides and bromides, the gap in r²SCAN with a U was up to 1.5 eV too narrow.", "r²SCAN+U+rVV10 can choose the wrong magnetic order, or give one to a crystal that really has none."], "caution": "Some of these results are doubtful; see the notes after them.", "structure": {"free_layer": {"layer_group_in_its_standard_setting": "p2_1/m11", "cell": {"a": 4.1, "b": 14.099, "gamma": 90.0}, "columns": ["element", "x", "y", "height_Å", "moment_within_its_sphere_μB"], "atoms": [["V", 0.75, 0.1266, -0.007, -2.7], ["V", 0.75, 0.6266, -0.007, 2.7], ["V", 0.25, 0.3734, 0.007, 2.7], ["V", 0.25, 0.8734, 0.007, -2.7], ["I", 0.25, 0.2078, -1.646, 0.01], ["I", 0.25, 0.7078, -1.646, -0.01], ["I", 0.75, 0.4577, -1.602, -0.03], ["I", 0.75, 0.9577, -1.602, 0.03], ["I", 0.25, 0.0423, 1.602, 0.03], ["I", 0.25, 0.5423, 1.602, -0.03], ["I", 0.75, 0.2922, 1.646, -0.01], ["I", 0.75, 0.7922, 1.646, 0.01]], "relaxed_in": "r²SCAN+U+rVV10 (U = 1 eV on V)"}, "bulk_crystal": {"cell": {"a": 4.085, "c": 6.762}, "sites": [["V", "1a", 0, 0, 0], ["I", "2d", "1/3", "2/3", 0.2397]], "relaxed_in": "r²SCAN+U+rVV10 (U = 1 eV on V)", "starting_structure": "a calculated one from the Materials Project"}}, "values": {"exfoliation_energy_meV_per_Å2": 13.4, "exfoliation_energy_meV_per_atom": 64, "layer_band_gap_eV": 2.94, "layer_gap_is_direct": null, "layer_least_direct_gap_eV": 2.97, "layer_least_direct_gap_at": "a point 0.4 of the way from Γ to X", "layer_band_gap_hse06_eV": 3.87, "layer_band_gap_with_spin_orbit_eV": 2.9, "layer_ionisation_energy_eV": 5.87, "layer_electron_affinity_eV": 2.93, "layer_magnetic_order": "antiferromagnetic", "layer_thickness_between_outermost_nuclei_Å": 3.29, "layer_strain_when_freed_percent": 0.0, "layer_spacing_in_the_crystal_Å": 6.76, "shortest_contact_between_layers_Å": 4.21}, "ground_state": {"method": "r²SCAN+U+rVV10", "program": "dft", "energy_above_hull_meV_per_atom": 0, "magnetic_order": "antiferromagnetic", "kind_of_order_is_decided_in_this_method": false}, "notes_on_the_results": {"notes": ["The layer's gap comes out indirect, with its valence top at Y and its conduction bottom at a point near k = (0.2, 0.11), but by under 0.1 eV, too little for the method to settle.", "In HSE06, by the DFT code, at the same positions and without spin–orbit coupling, the layer's gap is 3.87 eV. The crystal's gap in HSE06 is 3.72 eV.", "In the DFT code's r²SCAN+U+rVV10, the layer's gap is 2.90 eV with spin–orbit coupling and 2.94 eV without. The run with the coupling was started with the spins along the layer's normal.", "The cell given is the layer's magnetic one, with 2 times the area of its chemical cell.", "The remaining notes are on the crystal's structure and ground state.", "In its magnetic order, a distortion strains the crystal by up to 0.5% and shifts atoms by up to 0.02 Å, which is averaged out in the structure that is given."]}, "run_times": {"this_property": ["r²SCAN+U+rVV10 single point, 7 runs (12 atoms, 48 k-points, spin-polarised): 8 to 14 s each on 16 vCPUs (AMD EPYC), summing to 76 s.", "r²SCAN+U+rVV10 single point, 2 runs (12 atoms, 12 k-points, spin-polarised, cell with vacuum): 30 s each on 4 vCPUs (AMD EPYC).", "r²SCAN+U+rVV10 relaxation in a fixed cell, 3 runs (12 atoms, 12 k-points, spin-polarised, cell with vacuum, 4 steps): 17 to 22 s each on 16 vCPUs (AMD EPYC), summing to 59 s.", "r²SCAN+U+rVV10 single point with band energies, 7 runs (12 atoms, spin-polarised, cell with vacuum): from 18 s (8 k-points, bands at 16 k-points) to 55 s (12 k-points, bands at 52 k-points) on 16 vCPUs (AMD EPYC), summing to 4.0 min.", "HSE06 single point with band energies (12 atoms, 6 k-points, bands at 5 k-points, spin-polarised, cell with vacuum): 1.8 min on 32 vCPUs (Intel Xeon).", "HSE06 single point with band energies (12 atoms, 30 k-points, bands at 8 k-points, spin-polarised): 2.8 min on 16 vCPUs (AMD EPYC).", "r²SCAN+U+rVV10+SOC single point with band energies (12 atoms, 8 k-points, bands at 16 k-points, cell with vacuum): 4.7 min on 16 vCPUs (AMD EPYC).", "Together these used 4.7 vCPU-hours."]}}